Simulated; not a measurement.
{"formula": "Y6PdGe2", "space_group": "P-62m", "property": "Bader charges", "method": {"name": "r²SCAN, with Bader's analysis of the density", "program": "our DFT code", "known_error": "In our tests on over 100 crystals, our DFT code's and VASP's mean charges of an element differed by 0.01 e in the median, and by about 0.3 e at most, in perchlorates, where our DFT code's match a calculation with all the electrons."}, "notes": ["Sites are numbered by element in the order of the structure's list, and are given only where an element's atoms differ by 0.05 e or more.", "A Bader charge is not an oxidation state: in a salt it's usually smaller, and in an alloy it also counts how the atoms share the space.", "Our own script averages the atoms' charges, and gives any maximum of the density on a bond between two like atoms of a non-metal or metalloid to those atoms.", "Electrons between the atoms, as in an electride, count as an atom's unless the density has a maximum there.", "The remaining notes are on the crystal's structure and ground state.", "r²SCAN can give a metal moments that are too large, or that the real one lacks, and can choose the wrong order."], "values": {"mean_charges_e": {"Y": 1.29, "Pd": -2.98, "Ge": -2.39}, "charges_of_unlike_sites_e": {"Y1": 1.33, "Y2": 1.26}, "mean_basin_volumes_Å3": {"Y": 19.8, "Pd": 38.6, "Ge": 37.5}}, "structure": {"cell": {"a": 8.007, "c": 4.192}, "sites": [["Y", "3f", 0.4074, 0, 0], ["Y", "3g", 0.7424, 0, 0.5], ["Pd", "1a", 0, 0, 0], ["Ge", "2d", "1/3", "2/3", 0.5]], "relaxed_in": "r²SCAN", "starting_structure": "a calculated one from the Open Quantum Materials Database"}, "ground_state": {"method": "r²SCAN", "program": "our DFT code", "energy_above_hull_meV_per_atom": 68, "magnetic_order": "ferromagnetic"}, "run_times": {"this_property": ["Our DFT code, r²SCAN single point with Bader charges (9 atoms, 432 k-points, spin-polarised): 2.2 min on 4 vCPUs (AMD EPYC)."]}}